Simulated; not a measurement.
{"material": "anatase TiO₂ with 1 Si for Ti in 8 formula units, as a (101) film at −2% biaxial strain", "wanted": "its permittivity, soft modes and gap, as a capacitor's dielectric", "series": ["anatase TiO₂ with 1 M for Ti in 8 formula units, as a (101) film at −2% biaxial strain: M changes", "anatase TiO₂ with 1 Si for Ti in 8 formula units, as a (hkl) film at −2% biaxial strain: the film's plane changes", "anatase TiO₂ with 1 Si for Ti in 8 formula units, as a (101) film under biaxial strain: the strain changes"], "method": "Plane-wave PAW DFT in VASP 6.6.1 (a patched build, r10), at 0 K and without spin, in a neutral periodic cell, Ti₇SiO₁₆. It has a cutoff of 600 eV, mostly the GW potentials, a correction for Pulay stress, and 8 k-points, moved a quarter of a step off Γ. The learned potential PET-MAD searched for distortions from 33 shaken starts, and PBEsol relaxed its lowest minimum. Each functional relaxed the atoms and the lattice itself, and went on downhill wherever a vibration at Γ was unstable, alone or with a strain, whose stiffness was taken from the learned potential. So only distortions with this cell's period were tried. The film is a bulk cell with no surfaces, which can stretch and shear out of its plane. Its strain is counted from the stress-free cell's lattice in the same functional, with the shear that its dopants' order gives it, and is positive in tension. Force constants are by central differences: along all 69 directions in PBEsol, and along the soft and polar ones (14 in r²SCAN+rVV10 and 15 in the LDA) in the others, with PBEsol's between the rest. Optical permittivities and Born charges are by perturbation theory, which VASP doesn't have for meta-GGAs. So each permittivity that is labelled r²SCAN+rVV10 has that functional's structure and forces, but PBEsol's optical part and Born charges on that structure. For fields of 1 MV/cm, the atoms are relaxed at fixed strain under the field's forces on their zero-field Born charges, with the symmetry that the field leaves. Gaps are on a finer mesh through Γ. A hybrid's is for the r²SCAN+rVV10 structure, as PBEsol's gap there plus the hybrid's change from it on a coarse mesh. The dielectric-dependent hybrid is PBE0 with its share of exact exchange set to 1 over PBEsol's mean optical permittivity there.", "definitions": "Permittivities are relative and at fixed strain, for one domain with classical ions at 0 K, and have no part from moving walls, hopping defects or carriers. a, b and c are the conventional axes of the ideal anatase structure, as this cell deforms them. Where it shears them, values along a, b and c are along the three perpendicular directions that lie nearest to them. A mean is a third of the trace. A numerical range is for every force constant being 0.1 eV/Å² stiffer or softer, and a permittivity is given as over a value where a direction that carries a dipole is too flat to resolve. The permittivity between two fields is the change in electric displacement over the change in field, each applied to the relaxed cell. An axis's soft mode is the lowest transverse vibration that gives at least a tenth of the ions' permittivity along it, or else the one that gives most. Where several give about a tenth, a slight change in the forces can change which that is. Even with no strain, a film's plane can split equal vibrations, and so their share. A negative frequency is an imaginary one. A polar distortion is one that allows a polarisation which the ions on their ideal sites wouldn't, and may be only a dopant's off-centring. Shifts are from the nearest ideal sites, less the anions' mean shift. Their polarisation has no part from the electrons, and includes that of the atoms that move around a dopant or vacancy, which isn't ferroelectricity. Space groups hold within 0.012 Å, and coordinations are Hoppe's effective ones. A cell's framework is the bonds of the cations on Ti's sites, up to 1.3 times each one's mean length. The cell counts as its phase while it keeps most of the ideal framework's bonds, gains few others, and keeps roughly its shape, so it may be tilted, distorted, or rebuilt around a dopant.", "known_errors": ["Against measurements, where the first method is judged by marks that were set beforehand. In these checks alone, a cell with any polar distortion counts as having a 1/ε of 0, since none of the measured crystals is ferroelectric.", "1/ε of rutile, anatase, SnO₂ and GeO₂ at room temperature, in r²SCAN+rVV10, PBEsol and the LDA: 7 values are off by a mean 27%, 31% and 21%, or with signs −23%, −31% and −19% (mark 20%). That misses.", "1/ε of rutile, titanates and BaZrO₃ under 50 K, in r²SCAN+rVV10, PBEsol and the LDA: 6 values are off by a mean 32%, 49% and 31%, or with signs −27%, −49% and −2.7% (mark 20%). That misses.", "1/ε between undoped oxides or their axes, in r²SCAN+rVV10, PBEsol and the LDA: 20 changes are off by 23%, 24% and 26% of their mean size (mark 50%); the sign is right in 20, 20 and 20 of 20 (mark 80%). That passes. Scored again afterwards, with each polar cell's own permittivity: 20 changes are off by 24%, 26% and 26% of their mean size; the sign is right in 20, 19 and 20 of 20.", "1/ε with doping or alloying, in rutile, perovskites and MgO, where Al in rutile has only a sign, in r²SCAN+rVV10, PBEsol and the LDA: 7 changes are off by 132%, 122% and 136% of their mean size (mark 50%); the sign is right in 8, 5 and 7 of 10 (mark 80%). That misses. Scored again afterwards, with each polar cell's own permittivity: 7 changes are off by 62%, 72% and 63% of their mean size; the sign is right in 8, 6 and 7 of 10.", "Anatase's soft mode under strain, with no measurement on strained rutile, in r²SCAN+rVV10, PBEsol and the LDA: 3 changes are off by 113%, 121% and 62% of their mean size (mark 50%); the sign is right in 3, 3 and 3 of 3 (mark 100%). That misses.", "SrTiO₃'s permittivity between ±1 MV/cm at room temperature, from a fit that is probably extrapolated, and which of two directions in rutile a field lowers more, in r²SCAN+rVV10, PBEsol and the LDA: 1 value is off by 39%, 54% and 17%, or with signs 39%, 54% and 17% (mark 30%); the sign is right in 1, 1 and 1 of 1 (mark 100%). That misses.", "Undoped oxides' soft modes at room temperature, in r²SCAN+rVV10, PBEsol and the LDA: 11 values are off by a mean 17%, 27% and 15%, or with signs −14%, −27% and −9% (mark 15%). That misses.", "Lattice constants from rutile to RuO₂, IrO₂ and SnO₂, in r²SCAN+rVV10, PBEsol and the LDA: 6 changes are off by 10%, 17% and 16% of their mean size (mark 20%); the sign is right in 6, 6 and 6 of 6 (mark 100%). That passes.", "Undoped oxides' lattice constants at room temperature, in r²SCAN+rVV10, PBEsol and the LDA: 12 values are off by a mean 0.2%, 0.3% and 1.2%, or with signs −0.2%, −0.3% and −1.2% (mark 0.5%). That passes.", "Undoped oxides' optical permittivity, which for the first method is PBEsol's on its structure, in r²SCAN+rVV10, PBEsol and the LDA: 7 values are off by a mean 15%, 16% and 15%, or with signs 15%, 16% and 15% (mark 10%). That misses.", "Undoped oxides' gaps, mostly optical ones, in HSE06, the dielectric-dependent hybrid, r²SCAN+rVV10, PBEsol and the LDA: 18 values are off by a mean 8%, 6%, 29%, 42% and 40%, or with signs −2.6%, 3.0%, −29%, −42% and −40% (mark 10%); 11 changes are off by 38%, 20%, 38%, 48% and 43% of their mean size (mark 50%); the sign is right in 10, 11, 10, 9 and 10 of 11 (mark 80%). That passes.", "A ferroelectric cell's permittivity is that of one frozen domain. So a dopant or strain that makes it more polar can lower it here, and yet raise it at room temperature, by bringing the Curie point nearer. No such permittivity has a check against measurements.", "A finer k-mesh moved a soft mode's force constant by up to 0.1 eV/Å² in rutile, anatase and SrTiO₃, which is about 3% of a permittivity of 100, and 30% of one of 1,000. Equivalent axes can differ by as much. Four cases were repeated whole on finer meshes, which moved their gaps by under 1%.", "In the first 63 repeats in Quantum ESPRESSO, with other potentials, PBEsol's 1/ε differed by a median 3%. Soft crystals differed more: KTaO₃'s permittivity was about 330 here and 2,500 there, and BaO's 109 and 75.", "A doped cell is one arrangement, and not an average over them. So the arrangement, and the cell's shape, can decide the sign of a change, and of a trend with the share.", "The learned potential slightly favours polar forms. Of the first 135 cells that were searched again from another seed, two ended lower, by 1 and 4 meV per formula unit. "], "static_permittivity_normal_to_the_film": {"r²SCAN+rVV10": 44.2, "PBEsol": 46.0, "LDA": 39.2}, "static_permittivity_along_a_b_c": {"r²SCAN+rVV10": [44.5, 32.0, 22.4], "PBEsol": [46.3, 33.3, 23.4], "LDA": [39.1, 30.0, 22.1]}, "mean_static_permittivity": {"r²SCAN+rVV10": 32.9, "PBEsol": 34.3, "LDA": 30.4}, "principal_static_permittivities": {"r²SCAN+rVV10": [21.7, 32.0, 45.1], "PBEsol": [22.8, 33.3, 46.9], "LDA": [21.5, 30.0, 39.8]}, "optical_permittivity_along_a_b_c": {"PBEsol on the r²SCAN+rVV10 structure": [6.26, 6.48, 5.97], "PBEsol": [6.24, 6.46, 5.96], "LDA": [6.27, 6.47, 5.97]}, "normal to the film": {"static_permittivity's_numerical_range": {"r²SCAN+rVV10": [43.6, 45.0], "PBEsol": [45.2, 46.9], "LDA": [38.7, 39.8]}, "permittivity_between_fields_of_±1_MV_per_cm": {"r²SCAN+rVV10": 44.1, "PBEsol": 45.9, "LDA": 39.1}, "polarisation_gained_in_each_field_uC_per_cm2": {"r²SCAN+rVV10": [3.81, 3.83], "PBEsol": [3.96, 3.98], "LDA": [3.37, 3.38]}, "energy_stored_in_each_field_J_per_cm3": {"r²SCAN+rVV10": [1.9, 1.9], "PBEsol": [1.97, 1.99], "LDA": [1.67, 1.68]}}, "soft_mode_along_a_b_c_per_cm": {"r²SCAN+rVV10": [171, 292, 376], "PBEsol": [255, 278, 368], "LDA": [276, 280, 385]}, "its_share_of_the_ions'_permittivity": {"r²SCAN+rVV10": [0.13, 0.26, 0.23], "PBEsol": [0.18, 0.25, 0.38], "LDA": [0.16, 0.24, 0.39]}, "the_cell's_lowest_and_highest_optical_vibration_per_cm": {"PBEsol": [65, 852]}, "gap_eV": {"r²SCAN+rVV10": 2.26, "PBEsol": 1.9, "LDA": 1.89, "HSE06": 3.42, "dielectric-dependent hybrid": 3.32}, "dielectric-dependent_hybrid's_share_of_exact_exchange": 0.16, "space_group": {"r²SCAN+rVV10": "Cm, whose arrangement is itself polar", "PBEsol": "Cm, whose arrangement is itself polar", "LDA": "Cm, whose arrangement is itself polar"}, "a_b_c_A": {"r²SCAN+rVV10": [3.769, 3.657, 9.381], "PBEsol": [3.766, 3.654, 9.417], "LDA": [3.735, 3.627, 9.346]}, "angles_deg": {"r²SCAN+rVV10": [90.0, 87.5, 90.0], "PBEsol": [90.0, 87.5, 90.0], "LDA": [90.0, 87.4, 90.0]}, "volume_per_formula_unit_A3": {"r²SCAN+rVV10": 32.29, "PBEsol": 32.37, "LDA": 31.61}, "mean_polar_shift_of_Ti_along_a_b_c_A": {"r²SCAN+rVV10": [0.004, 0.0, 0.01], "PBEsol": [0.004, 0.0, 0.01], "LDA": [0.004, 0.0, 0.009]}, "polarisation_of_the_ions'_shifts_by_formal_charges_uC_per_cm2": {"r²SCAN+rVV10": 1.7, "PBEsol": 1.8, "LDA": 1.7}, "as_a_film": {"normal_along_a_b_c": [0.93, 0.0, 0.36], "mean_stress_in_the_plane_GPa": {"r²SCAN+rVV10": -5.6, "PBEsol": -5.1, "LDA": -5.3}, "energy_over_the_stress-free_cell_meV_per_formula_unit": {"r²SCAN+rVV10": 23.6, "PBEsol": 21.9, "LDA": 21.8}}, "what_explains_them_in_r²SCAN+rVV10": {"by_element": {"Ti": {"mean_bond_A": 1.93, "shortest_bond_A": 1.88, "coordination": 5.9, "largest_shift_A": 0.16, "mean_PBEsol_born_charge_along_a_b_c_e": [6.07, 6.37, 5.48]}, "Si": {"mean_bond_A": 1.789, "shortest_bond_A": 1.756, "coordination": 5.9, "largest_shift_A": 0.01, "mean_PBEsol_born_charge_along_a_b_c_e": [4.82, 4.9, 4.36]}, "O": {"largest_shift_A": 0.22, "mean_PBEsol_born_charge_along_a_b_c_e": [-2.96, -3.09, -2.67]}}, "framework's_bonds": {"ideal": 48, "lost": 0, "new": 0}, "valence_edge": {"over_the_mean_potential_at_the_oxygen_cores_eV": 122.79, "elements'_shares": {"O": 0.95, "Ti": 0.05}}, "conduction_edge": {"over_the_mean_potential_at_the_oxygen_cores_eV": 125.04, "elements'_shares": {"Ti": 0.97}}}, "changes": {"from": "anatase TiO₂ with 1 Si for Ti in 8 formula units, as a (101) film at 0% biaxial strain", "1000 over the static permittivity normal to the film": {"r²SCAN+rVV10": -2.2, "PBEsol": -1.6, "LDA": -1.3, "methods_agree_on_the_sign": "yes"}, "1000 over the mean static permittivity": {"r²SCAN+rVV10": 3.1, "PBEsol": 3.3, "LDA": 3.6, "methods_agree_on_the_sign": "yes"}, "the permittivity between fields of ±1 MV/cm normal to the film": {"r²SCAN+rVV10": 3.8, "PBEsol": 3.1, "LDA": 1.9, "methods_agree_on_the_sign": "yes"}, "the gap, in eV": {"r²SCAN+rVV10": 0.08, "PBEsol": 0.09, "LDA": 0.12, "HSE06": 0.08, "dielectric-dependent hybrid": 0.09, "methods_agree_on_the_sign": "yes"}}, "r²SCAN+rVV10_structure": {"cell_A": [[3.767, 3.657, 0.117], [3.767, -3.657, 0.117], [-0.111, 0.0, -9.381]], "fractional_positions": {"Ti": "0.9979 0.4979 0.5024; 0.2536 0.2506 0.2539; 0.9881 0.9882 0.0023; 0.2651 0.7651 0.7396; 0.7594 0.2594 0.7404; 0.7506 0.7536 0.2539; 0.4882 0.4881 0.0023", "Si": "0.4987 0.9987 0.5005", "O": "0.0066 0.5066 0.2963; 0.0103 0.5103 0.7039; 0.0230 0.0220 0.7906; 0.4941 0.9941 0.3107; 0.2400 0.2396 0.0457; 0.2601 0.2390 0.4697; 0.5103 0.0103 0.6878; 0.9917 0.0048 0.2117; 0.2614 0.7614 0.5321; 0.2311 0.7311 0.9561; 0.5220 0.5230 0.7906; 0.7421 0.2421 0.5309; 0.7396 0.7400 0.0457; 0.7390 0.7601 0.4697; 0.7222 0.2222 0.9515; 0.5048 0.4917 0.2117"}}, "run_times": ["a search with the learned potential PET-MAD, 2 runs (24 atoms): 51 to 52 s each on 16 vCPUs (Intel Xeon).", "PBEsol relaxation in VASP, 4 runs (24 atoms): 119 to 217 s each on 16 vCPUs (AMD EPYC).", "PBEsol forces on displaced atoms in VASP, 5 runs (24 atoms): 650 to 1,045 s each on 16 vCPUs (AMD EPYC, Intel Xeon).", "r²SCAN+rVV10 relaxation in VASP, 2 runs (24 atoms): 724 to 869 s each on 16 vCPUs (AMD EPYC).", "PBEsol permittivity and Born charges by perturbation theory in VASP, 3 runs (24 atoms): 524 to 1,566 s each on 16 vCPUs (AMD EPYC, Intel Xeon).", "r²SCAN+rVV10 forces on displaced atoms in VASP, 4 runs (24 atoms): 518 to 987 s each on 16 vCPUs (AMD EPYC).", "r²SCAN+rVV10 relaxation under constant forces in VASP, 2 runs (24 atoms): 553 to 658 s each on 16 vCPUs (AMD EPYC).", "r²SCAN+rVV10 levels on a fine mesh in VASP (24 atoms): 539 s on 16 vCPUs (AMD EPYC).", "PBEsol relaxation under constant forces in VASP, 2 runs (24 atoms): 172 to 210 s each on 16 vCPUs (AMD EPYC).", "PBEsol levels on a fine mesh in VASP, 3 runs (24 atoms): 158 to 321 s each on 16 vCPUs (AMD EPYC, Intel Xeon).", "LDA relaxation in VASP, 2 runs (24 atoms): 180 to 217 s each on 16 vCPUs (AMD EPYC, Intel Xeon).", "LDA forces on displaced atoms in VASP, 5 runs (24 atoms): 68 to 598 s each on 16 vCPUs (AMD EPYC, Intel Xeon).", "LDA permittivity and Born charges by perturbation theory in VASP (24 atoms): 460 s on 16 vCPUs (AMD EPYC).", "LDA relaxation under constant forces in VASP, 2 runs (24 atoms): 95 to 146 s each on 16 vCPUs (AMD EPYC).", "LDA levels on a fine mesh in VASP (24 atoms): 157 s on 16 vCPUs (Intel Xeon).", "HSE06 single point in VASP, 2 runs (24 atoms): 437 to 635 s each on 32 vCPUs (Intel Xeon).", "dielectric-dependent hybrid single point in VASP (24 atoms): 596 s on 32 vCPUs (AMD EPYC)."]}